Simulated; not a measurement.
{"formula": "Sr6MgZn", "space_group": "I4/mmm", "property": "Bader charges", "method": {"name": "r²SCAN, with Bader's analysis of the density", "program": "our DFT code", "known_error": "In our tests on over 100 crystals, our DFT code's and VASP's mean charges of an element differed by 0.01 e in the median, and by about 0.3 e at most, in perchlorates, where our DFT code's match a calculation with all the electrons."}, "notes": ["Sites are numbered by element in the order of the structure's list, and are given only where an element's atoms differ by 0.05 e or more.", "A Bader charge is not an oxidation state: in a salt it's usually smaller, and in an alloy it also counts how the atoms share the space.", "Our own script averages the atoms' charges, and gives any maximum of the density on a bond between two like atoms of a non-metal or metalloid to those atoms.", "Electrons between the atoms, as in an electride, count as an atom's unless the density has a maximum there."], "structure": {"cell": {"a": 5.825, "c": 20.948}, "sites": [["Sr", "4e", 0, 0, 0.248], ["Sr", "8g", 0, 0.5, 0.0936], ["Mg", "2a", 0, 0, 0], ["Zn", "2b", 0, 0, 0.5]], "relaxed_in": "r²SCAN", "starting_structure": "a calculated one from the Alexandria database"}, "values": {"mean_charges_e": {"Sr": 0.58, "Mg": -1.71, "Zn": -1.76}, "charges_of_unlike_sites_e": {"Sr1": -0.18, "Sr2": 0.96}, "mean_basin_volumes_Å3": {"Sr": 41.1, "Mg": 57.6, "Zn": 51.5}}, "ground_state": {"method": "r²SCAN", "program": "our DFT code", "energy_above_hull_meV_per_atom": 42, "magnetic_order": "none"}, "run_times": {"this_property": ["Our DFT code, r²SCAN single point with Bader charges (8 atoms, 243 k-points): 21 s on 4 vCPUs (AMD EPYC)."]}}